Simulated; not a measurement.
{"step": "HCOOH* → HCO* + OH*", "covered_by": "CO*, 10 in the cell, or 9.8 a nm²", "face": "Ru(0001)", "about": "Part of a network of reactions for the thermal atomic layer deposition of Ru on itself. The slab was cut from the crystal at rev-vdW-DF2's lattice (a = 2.711, c = 4.276 Å), and is 6.4 Å thick, with its lowest 50% of atoms held. In rev-vdW-DF2's tests of this slab with Cl, CO and an adatom, a finer k-mesh than the energies' moved an energy of adsorption by up to 0.01 eV (0.5%), a wider cell (where the site was the same) by 0.01 eV (0.6%), and more held layers by 0.07 eV (3.3%), where the percentages are of those energies' mean size.", "method": "Plane-wave PAW DFT in our DFT code. rev-vdW-DF2 made the structures and vibrations, from starts that learned potentials proposed, and r²SCAN+rVV10, optB88-vdW and RPBE are single points on those structures. optB88-vdW is close kin to rev-vdW-DF2, so their agreement shows little. RPBE has no dispersion, so it binds large fragments too weakly, to the slab and to each other. A star marks what is adsorbed. Energies are electronic, with no zero-point energy unless they say so. PET-MAD ran with D3 dispersion. The slab is Ru64, with its lowest 32 atoms held, in a cell of 1.02 nm² by 22.5 Å, with a dipole correction. Its k-mesh is 2×2 shifted for structures and 3×3 shifted for energies, which are extrapolated from a Gaussian smearing of 0.2 eV. Each energy had a search for lower electronic states. rev-vdW-DF2's also tested for a magnet, and the other methods have spin only where it found one. In a bond or a structure the slab's atoms are marked (s) and the layer's (l), and z is from the slab's highest atom under the layer alone. Atoms count as bonded within 1.22 times the sum of their covalent radii plus 0.1 Å, and hollows of different stacking aren't told apart. Wavenumbers are with the slab held still, so by the reduced mass the stretch of a bond to one of its atoms is too low, by up to about half where that atom is much the lighter. The layer is held still too, so the stretch of a heavy atom's bond to one of its light atoms can be several times too low. The layer's copies are spectators, and whatever the equation names is added to them. Every structure has that same count, which stay whole on the slab but are arranged anew, and its energy is taken against the layer alone, as its own search arranged it, which needn't be the lowest way. What is added can squeeze the spectators into the rest of a small cell, which can cost more than on a wide face at this coverage. Only a metal atom that is added, bare or in a complex, may bond to spectators, and not if one of its ligands is their like. Any other bond to one counts as another species, and so as another step. Whether such a layer would form, or last at a process's temperature, isn't tested here. Each reactant and product is at its lowest found, in a cell of its own with the whole layer.", "the_layer_alone_in_rev-vdW-DF2": {"copies_by_their_bonds": {"C to 3 Ru": 7, "C to 1 Ru": 3}}, "search": "The learned potential PET-MAD began 18 scans and 40 guesses with the bonds half made, tried tops in 64 further arrangements of the spectators, and refined the lowest. DFT tried 3 of its lowest paths, and a lower one may exist. Moves between sites, of the spectators too, are taken to be faster than the step.", "known_errors": ["Against 15 barriers of small molecules on Ru, Rh, Ir and NiAl, derived from measurements (three are those of functionals that match molecular beams, one of them RPBE), the mean absolute error was 0.41 eV (46% of the mean size) in rev-vdW-DF2, 0.50 (55%) in r²SCAN+rVV10, 0.35 (39%) in optB88-vdW and 0.16 (18%) in RPBE. On average rev-vdW-DF2 put the 7 from the gas 0.56 eV (77%) too low, the 5 splittings on the surface 0.29 eV (31%) too low and the 3 recombinations 0.28 eV (22%) too high. In rev-vdW-DF2, 29 differences between them of over 0.2 eV (0.87 on average) were 58% off, and 86% had the right sign. So rev-vdW-DF2 missed our pass mark (0.2 eV and 25%, with differences under 50% off and 85% right in sign). RPBE met it. Trends between faces are barely tested. No measured case had a halogen, a precursor or a large ligand, or was on Mo or a silicide.", "That check is of clean faces. Among spectators only two values were checked, water's binding among O on Ru and CO's barrier to burning among O on Rh (with 0.44 of a layer, against the measured 0.5), and the mean absolute error was 0.18 eV (20% of the mean size) in rev-vdW-DF2, 0.33 (37%) in r²SCAN+rVV10, 0.18 (21%) in optB88-vdW and 0.27 (30%) in RPBE. These are too few for a pass.", "A lower arrangement may exist. A fragment that is no step's reactant has seldom had such a start.", "Of 161 random states and tops on covered faces, a search twice as long from another seed found one lower by over 0.1 eV for 29 (18%), by 1.12 eV at most, and only a higher one for 25. It found one for 1 of the 2 that had none.", "In 14 random cases with no spin in the narrower cells, VASP's r²SCAN+rVV10 gave the saddles' heights over their two ends within 0.008 eV of this program's on average (1.0% of their mean size), and 0.04 eV at worst."], "outcome": "The top is a saddle that was converged on DFT's forces, with a negative curvature along its mode. DFT relaxations from its two sides gave the structures before and after it. Those could stop at 0.05 eV/Å, so either may be a shelf and no true minimum.", "top_above_the_reactants_eV": {"covered": {"rev-vdW-DF2": 1.08, "r²SCAN+rVV10": 1.06, "optB88-vdW": 1.13, "RPBE": 1.59, "range": "0.53 eV, 44% of their mean size (0.07 eV without RPBE)"}, "clean": {"rev-vdW-DF2": 0.26, "r²SCAN+rVV10": 0.23, "optB88-vdW": 0.25, "RPBE": 0.57}}, "top_above_the_free_molecule_eV": {"covered": {"rev-vdW-DF2": -0.12, "r²SCAN+rVV10": -0.35, "optB88-vdW": -0.14, "RPBE": 1.5, "range": "1.85 eV, 351% of their mean size (0.23 eV without RPBE)", "signs": "differ, but only by RPBE's"}, "clean": {"rev-vdW-DF2": -0.58, "r²SCAN+rVV10": -0.79, "optB88-vdW": -0.61, "RPBE": 0.38}}, "top_above_the_products_eV": {"covered": {"rev-vdW-DF2": 1.08, "r²SCAN+rVV10": 1.12, "optB88-vdW": 1.07, "RPBE": 1.04, "range": "0.08 eV, 7% of their mean size (0.05 eV without RPBE)"}, "clean": {"rev-vdW-DF2": 0.77, "r²SCAN+rVV10": 0.88, "optB88-vdW": 0.71, "RPBE": 0.62}}, "reaction_energy_eV": {"covered": {"rev-vdW-DF2": 0.0, "r²SCAN+rVV10": -0.06, "optB88-vdW": 0.06, "RPBE": 0.55, "range": "0.61 eV, 364% of their mean size (0.12 eV without RPBE)", "signs": "differ"}, "clean": {"rev-vdW-DF2": -0.51, "r²SCAN+rVV10": -0.65, "optB88-vdW": -0.46, "RPBE": -0.05}}, "rise_of_the_top_from_the_clean_face_eV": {"rev-vdW-DF2": 0.46, "r²SCAN+rVV10": 0.44, "optB88-vdW": 0.47, "RPBE": 1.12, "range": "0.68 eV, 109% of their mean size (0.03 eV without RPBE)", "signs": "agree"}, "rates": {"about": "By transition-state theory, at kT/h over the highest in free energy of the top and the two sides, with no tunnelling, diffusion or count of equivalent paths. Where two fragments meet, a constant is per site, and is to be multiplied by both coverages. The adsorbate's atoms vibrate harmonically on a rigid slab, with imaginary modes and those under 50 cm⁻¹ raised to that, which understates the entropy of what is loosely bound. They leave out the layer's own vibrations and the entropy of its arrangements.", "°C": [200, 300, 400], "forward": {"rev-vdW-DF2_zero_point_change_to_the_top_eV": -0.09, "rev-vdW-DF2_prefactor_over_the_top_at_300_°C_per_s": "6.2e+11", "log10_rate_constant_per_s": {"rev-vdW-DF2": [1.2, 3.0, 4.4], "r²SCAN+rVV10": [1.4, 3.3, 4.6], "optB88-vdW": [0.7, 2.6, 4.0], "RPBE": [-4.2, -1.4, 0.6], "range": [5.6, 4.7, 4.0], "range_without_RPBE": [0.7, 0.7, 0.6]}}, "backward": {"rev-vdW-DF2_zero_point_change_to_the_top_eV": 0.03, "rev-vdW-DF2_prefactor_over_the_top_at_300_°C_per_s": "5.2e+12", "log10_rate_constant_per_s": {"rev-vdW-DF2": [0.9, 2.9, 4.4], "r²SCAN+rVV10": [0.5, 2.6, 4.1], "optB88-vdW": [1.0, 3.0, 4.5], "RPBE": [1.3, 3.3, 4.7], "range": [0.8, 0.7, 0.6], "range_without_RPBE": [0.5, 0.4, 0.4]}}, "from_the_gas": {"about": "Of an ideal gas that is trapped at every collision, and then either leaves or takes this step, on 15 sites a nm². It assumes a free way to where the path begins, which may be a ready hole in the layer, so the real chance may be orders of magnitude lower.", "collisions_per_site_and_s_at_10_Pa": [12000.0, 11000.0, 10000.0], "log10_chance_per_collision_if_the_way_in_is_free": {"rev-vdW-DF2": [-3.7, -3.9, -3.9], "r²SCAN+rVV10": [-1.3, -1.8, -2.2], "optB88-vdW": [-3.5, -3.7, -3.7], "RPBE": [-21.0, -18.1, -16.0], "range": [19.7, 16.3, 13.8], "range_without_RPBE": [2.4, 2.1, 1.7]}}}, "in_rev-vdW-DF2": {"apart": {"HCOOH*": "O to 1 Ru", "HCO*": "C to 2 Ru; O to 1 Ru", "OH*": "O to 3 Ru"}, "along_the_path": {"before": {"eV_against_the_top_on_the_structures_mesh": -0.39, "parting_C2–O4_Å": 1.46, "bonded": "O to 2 Ru; C to 1 Ru; O to 1 Ru"}, "top": {"eV_against_the_top_on_the_structures_mesh": 0.0, "parting_C2–O4_Å": 2.08, "bonded": "O to 1 Ru (×2); C to 1 Ru"}, "after": {"eV_against_the_top_on_the_structures_mesh": -0.11, "parting_C2–O4_Å": 2.82, "bonded": "O to 1 Ru (×2); C to 1 Ru"}}, "at_the_top": {"bonds_to_the_slab_Å": {"O1–Ru(s)": [2.11], "C2–Ru(s)": [2.08], "O4–Ru(s)": [2.02]}, "own_bonds_Å": {"O1–C2": 1.26, "C2–H3": 1.1, "O4–H5": 0.98}, "bader_charge_e": -0.58, "bader_charges_e": {"O1": -1.06, "C2": 0.72, "H3": 0.15, "O4": -0.96, "H5": 0.56}, "work_function_eV": {"the_layer_alone": 6.91, "with_it": 6.71}, "wavenumbers_cm-1": "224i 156 203 268 342 360 429 529 579 818 877 1213 1392 2956 3578", "to_the_nearest_spectators_Å": ["H5–C(l) 2.63", "C2–C(l) 2.67", "O1–C(l) 2.74"], "structure_Å": "O1 0.00 0.00 1.90; C2 -0.96 0.82 1.88; H3 -1.25 1.30 2.83; O4 -2.59 -0.46 1.93; H5 -2.27 -1.24 2.43; Ru(s) -0.04 -0.65 -0.11; Ru(s) -1.42 1.62 0.02; Ru(s) -2.75 -0.70 -0.07; C(l) -2.83 -3.64 1.51; C(l) -2.96 2.52 1.44; C(l) -0.07 -2.71 1.49"}}, "doubts": ["The barrier to getting through the layer from the gas has no estimate here, and may be what limits this step.", "Some of these results are doubtful; see the notes after them."], "notes_on_the_results": {"doubts": ["In rev-vdW-DF2 2 of 5 starts of HCO* on the clean face didn't stay as they were. The lowest of those became CO* + H*, 1.00 eV below the given state, which may be short-lived."]}, "run_times": ["a search for a fragment's layers with the learned potential PET-MAD (104 atoms): 2,716 s on 16 vCPUs (AMD EPYC).", "anneals by molecular dynamics, and relaxations with a learned potential, and not DFT (84 atoms): 67 s on one shared H100.", "relaxations with a learned potential, and not DFT (84 atoms): 2 s on one shared H100.", "rev-vdW-DF2 relaxation of a slab in our DFT code, 4 runs (84 atoms): 60 to 220 s each on 16 vCPUs (AMD EPYC, Intel Xeon).", "rev-vdW-DF2 single point on a slab in our DFT code, with a search for lower electronic states, 3 runs (84 to 89 atoms): 22 to 546 s each on 16 vCPUs (AMD EPYC, Intel Xeon).", "a search for a fragment's poses with the learned potential PET-MAD (69 atoms): 489 s on 16 vCPUs (AMD EPYC).", "a search for a step's saddles with the learned potential PET-MAD, 2 runs (69 to 89 atoms): 925 to 1,541 s each on 16 vCPUs (AMD EPYC).", "a search for a fragment's poses among spectators with the learned potential PET-MAD (89 atoms): 754 s on 16 vCPUs (Intel Xeon).", "rev-vdW-DF2 search for a saddle and its ends in our DFT code, with the learned potential PET-MAD choosing the steps (89 atoms): 802 s on 16 vCPUs (AMD EPYC).", "r²SCAN+rVV10 single point on a slab in our DFT code, with a search for lower electronic states, 2 runs (84 to 89 atoms): 137 to 302 s each on 16 vCPUs (AMD EPYC, Intel Xeon).", "optB88-vdW single point on a slab in our DFT code, with a search for lower electronic states, 2 runs (84 to 89 atoms): 42 to 122 s each on 16 vCPUs (AMD EPYC).", "RPBE single point on a slab in our DFT code, with a search for lower electronic states, 2 runs (84 to 89 atoms): 32 to 67 s each on 16 vCPUs (AMD EPYC).", "rev-vdW-DF2 force constants of an adsorbate by finite differences in our DFT code (89 atoms): 424 s on 16 vCPUs (AMD EPYC)."]}